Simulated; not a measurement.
{"formula": "Na2PbNpBr8", "space_group": "P2/m", "property": "magnetic ordering temperature, exchange couplings and magnons", "method": {"name": "r²SCAN+U (U = 1 eV on Np) fit to collinear orders' energies, with a classical Monte Carlo", "program": "The DFT code and UppASD 6.0.2", "known_error": "Our tests had too few crystals with such spins to give its error."}, "notes": ["These values belong to the calculated collinear order, which may well not be the real one, and another order would have others.", "The couplings are from the energies of collinear orders, with the relaxed crystal held. 12 runs were made, in cells of up to 24 atoms. The k-meshes have 24 to 30 points.", "The Curie–Weiss temperature is much rougher than an ordering temperature, and can have the wrong sign where couplings compete.", "With the same couplings, quantum spins S would have mean-field and Curie–Weiss temperatures (S + 1)/S times as large as these classical ones.", "With a U the couplings and magnons may still be too strong. Classical spins order too low, which can hide that in the temperature.", "The remaining notes are on the crystal's structure and ground state.", "The ground state's moments on neptunium are the spins alone, without the orbital moments that spin–orbit coupling brings. The real moments on neptunium, and their order, may be quite different, or they may vanish.", "r²SCAN+U can choose the wrong magnetic order, or give one to a crystal that really has none."], "caution": "Some of these results are doubtful; see the notes after them.", "values": {"curie_temperature_K": null}, "structure": {"cell": {"a": 6.679, "b": 8.868, "c": 7.024, "beta": 92.56}, "sites": [["Na", "2i", 0, 0.2411, 0], ["Pb", "1g", 0.5, 0, 0.5], ["Np", "1h", 0.5, 0.5, 0.5], ["Br", "2m", 0.2333, 0, 0.1593], ["Br", "2n", 0.2465, 0.5, 0.177], ["Br", "4o", 0.2688, 0.2737, 0.6557]], "relaxed_in": "r²SCAN+U (U = 1 eV on Np)", "starting_structure": "a calculated one from the Alexandria database"}, "ground_state": {"method": "r²SCAN+U", "program": "dft", "energy_above_hull_meV_per_atom": 29, "magnetic_order": "ferromagnetic", "kind_of_order_is_decided_in_this_method": false}, "notes_on_the_results": {"notes": ["The fit is too poor for any of the figures below to be given as a value. Such a misfit comes from couplings of more than two spins, from orbitals that are filled differently in different orders, or from longer couplings than could be fitted.", "They are fitted to E = −Σ J e·e over pairs of unit vectors, so a positive J favours parallel spins. There are 3 couplings, out to 8.9 Å, which take in those of longer bonds. Of the couplings, 2 are too small to tell from none, and taken as none. The fit misses the energies by 0.15 meV per spin, where those energies span 0.45 meV per spin. The spins are Np 3.0 μB, by the orders' net moments. Spin–orbit coupling is left out, and the functional describes the f moments of Np badly, so what follows may be far from the truth.", "The chief couplings in meV, each with the first atom's number of such neighbours: Np–Np −0.12 (2 at 6.68 Å).", "All of one atom's couplings add up to: Np −0.24 meV.", "Cooled in UppASD, the model ends in a spiral or canted state, 0.24 meV per spin below this order. In that state the Np–Np pairs at 6.68 Å that are parallel in this order have a mean cosine of −1.00. The gain is under twice what the fit misses its own energies by, so it doesn't show which state is really lower.", "In a classical Monte Carlo (UppASD) it is disordered even at a twenty-fifth of the 0.95 K of mean field, so no ordering temperature or magnons are given. Its couplings of over a twentieth of the strongest join the spins only into chains. The Curie–Weiss temperature is −0.95 K for these classical spins.", "The remaining notes are on the crystal's structure and ground state.", "The magnetic order is undecided, since the lowest states are too close to rank with confidence."]}, "run_times": {"this_property": ["r²SCAN+U single point, 12 runs (24 atoms, spin-polarised): from 32 s to 1.7 min (both of those: 24 k-points) on 16 vCPUs (Intel Xeon), summing to 13 min.", "UppASD, classical Heisenberg Monte Carlo temperature scan with the model's ground state (1 spin and 1 coupling per cell, supercells of some thousands of spins): 20 s on 16 vCPUs (AMD EPYC).", "Together these used 3.5 vCPU-hours."]}}